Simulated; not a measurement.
{"film": "amorphous In–Zn oxide (In:Zn = 1:3)", "defect": "one added H", "method": "Plane-wave PAW DFT in VASP 6.6.1, with the potentials In_d, Ga_d_GW, Zn, O and H, at 450 eV, in a periodic amorphous cell of about 72 metal atoms, made self-consistent at the one k-point (¼, ¼, ¼). Each run begins with a rough one in PBEsol, which in a charged cell gives a BRMIX warning, as it starts from neutral atoms. Every run is a single point at a structure that r²SCAN relaxed in our DFT code, in a cell that a learned potential had quenched. A defect's structure is a minimum from a search about one site. It needn't be the lowest there, nor its charge the stable one. The cell has one defect for about 100 O, and a uniform background cancels any charge. Its O are matched to the perfect film's by the least movement, which also names any vacant site, and a distance from the defect is from the nearest of that site and its H. r²SCAN and LAK are meta-GGAs, and HSE06 is a screened hybrid. A shift is a core electron's binding energy, as XPS sees it, less its element's mean in the perfect cell. An initial-state shift has no hole, and is that of the depth of r²SCAN's 1s level, for the metals too. A shift with the hole comes from the cost in total energy of taking an electron from one atom's O 1s, In 3d, Ga 2p or Zn 2p shell and out of the cell, while the valence electrons relax, without spin, and the atoms and the other core electrons are held. That cost less the 1s level's depth is set against its mean over eight O, or two atoms of that metal, drawn at random from the perfect cell, and the difference is added to the initial-state shift. A defect's cell is aligned with the perfect one on the levels of the half of the atoms that lie furthest from the defect. The atoms described are any hydroxyl's O, the nearest metal to any H on metal and, where electrons are trapped, the nearby metal or pair of metals whose spheres gain most s electrons in r²SCAN. Beside an H, those must also match the metals that hold the electrons in our DFT code. If that leaves no O or no metal, the most changed one is added, which is that within 4 Å whose 1s level the defect moves most, up or down. In, Ga and Zn count as bonded to O within 2.65, 2.35 and 2.5 Å, and to H within 2.45, 2.2 and 2.25, and H to O within 1.3.", "film's_making": "The film is modelled by 7 cubic, periodic and stoichiometric cells of 153 atoms, with no surface and no hydrogen of their own. A learned potential cooled each from a melt, at 30 K/ps from 1,900 to 700 K, at no pressure. Most compositions were cooled more slowly, but those like this one then tend to crystallise. 3 more of this film's cells were dropped for beginning to crystallise. r²SCAN relaxed the cells to zero pressure, though a cube keeps a shear stress of about 1 GPa, and aged them: it put a vacancy (neutral, and +2) or a proton at each O, or a hydride beside each metal atom, relaxed, undid that and relaxed again, and kept any form that was over 0.04 eV lower with no O–O or metal–metal bond. A wider search can still find lower ones. A sputtered or ALD film isn't made so, and its structure may differ.", "known_errors": "An initial-state shift can have the wrong sign beside a defect: in our first 450 or so defects, r²SCAN's hole added 0.4 to 1.0 eV at a hydroxyl, and took 0.3 to 1.0 eV from a metal with trapped electrons, 0.2 ± 0.1 from a hydride's metal and 0.1 ± 0.2 from an O beside a vacancy. Beside a charged defect that was alone, with no free carriers, the shifts would be roughly 0.2 eV higher for each positive charge and lower for each negative one, which can be 100% of them, and that isn't added. The few drawn atoms leave the zero of the shifts with a hole unsure by about 0.04 eV, or 8% of a shift of 0.5 eV. In five defects' cells, a cutoff of 600 eV or four k-points moved r²SCAN's shifts by at most 0.01 eV, or 2% of their mean size. Between gases, such shifts were within about 5% of those of PySCF with all electrons, though each metal had only two or three gases. No larger cell was tried, and no second code has repeated a film.", "lab_check": "Against hydroxyls' measured O 1s shifts in eight crystalline hydroxides and oxyhydroxides, r²SCAN's were 14% (0.16 eV) off on average, mostly too small, which passes our bar of 25%. LAK's and HSE06's were 12% off. In amorphous InGaZnO₄, ZnGa₂O₄ and ZnAl₂O₄, seven separations of O 1s from a metal's line, less the same in that metal's own oxide, were 92% (0.23 eV) off in r²SCAN, which misses that bar, though the sources themselves scatter by 0.1 to 0.3 eV. The shifts of metal–metal bonds in GaSe and InSe had the right sign and were 33% too small, but are too few for a test. No shift at a vacancy or a hydride was checked.", "series": "XPS shifts: added H atoms in amorphous In–Zn oxide (In:Zn = 1:3)", "cell": {"name": "cell 3, site 102", "atoms_with_no_defect": "In18 Zn54 O81", "side_Å": 12.39, "film's_density_g/cm³": 6.03}, "charge": "+1", "hydrogen_is": "a hydroxyl", "atoms_within_4_Å_of_the_defect_or_described_below,_by_their_numbers_in_this_cell,_xyz_in_Å": "H 153: 0.00 0.00 0.00; O 135: 0.00 -0.36 0.94; O 105: 0.11 1.01 -1.33; Zn 60: 1.81 -1.14 1.04; Zn 32: 0.00 1.51 2.00; Zn 42: 2.07 0.94 -1.28; In 3: -2.59 0.63 0.28; O 120: -2.24 -0.77 -1.26; Zn 30: -1.04 -1.94 1.78; In 12: -0.76 -0.33 -2.73; O 148: 2.13 -0.91 -1.84; O 96: 2.91 0.41 0.52; O 102: 0.97 2.79 0.87; In 17: -0.35 3.00 -0.81; O 85: -1.88 1.92 1.71; O 86: -2.91 -1.18 1.57; O 75: -2.37 2.44 -1.28; O 126: 2.00 -3.16 0.65; O 144: -0.47 -2.60 -2.87; O 72: -1.52 -3.52 0.73; Zn 58: -1.04 -3.54 -1.28; O 93: 0.34 1.02 3.80; Zn 63: 2.97 -2.43 -0.97; O 84: -0.53 -1.70 3.58", "about_this_form": ["The film doesn't go back once this defect is undone, so its changes include a lasting rearrangement."], "atoms": [{"line": "O 1s of atom 135", "is": "a hydroxyl's O", "neighbours_(and_how_many_O_each_metal_has)": "Zn at 1.97 Å (4 O), Zn at 2.07 Å (4 O), Zn at 2.15 Å (4 O); H at 1.006 Å", "from_the_defect_Å": 1.01, "in_the_perfect_film": "Zn at 1.88 Å (4 O), Zn at 1.98 Å (4 O), Zn at 2.05 Å (4 O), In at 2.28 Å (6 O)", "moved_from_there_Å": 0.38, "initial-state_shift_in_r²SCAN_eV": 0.96, "of_which_the_change_from_the_perfect_film_eV": 1.16, "shift_with_the_hole_eV": {"r²SCAN": 1.54, "LAK": 1.67, "HSE06": 1.56}}, {"line": "Zn 2p of atom 42", "is": "the most changed metal within 4 Å", "neighbours": "O at 1.93, 1.96, 1.96 and 2.06 Å; nearest metal Zn at 2.63 Å", "from_the_defect_Å": 2.61, "in_the_perfect_film": "O at 1.90, 1.94, 1.95 and 2.11 Å; nearest metal Zn at 2.57 Å", "moved_from_there_Å": 0.87, "initial-state_shift_in_r²SCAN_eV": -0.24, "of_which_the_change_from_the_perfect_film_eV": -0.57, "shift_with_the_hole_eV": {"r²SCAN": -0.33, "LAK": -0.37, "HSE06": -0.35}}], "other_atoms_within_4_Å": {"columns": "the atom (and its neighbours), its distance from the defect in Å, its initial-state shift in r²SCAN, and the change in that from the perfect film, in eV", "rows": ["O 105 (In2Zn, was In2Zn2) 1.67 -0.23 -0.21", "Zn 60 (4 O) 2.38 0.37 0.17", "Zn 32 (4 O) 2.50 -0.03 0.28", "In 3 (5 O, was 6 O) 2.68 0.09 0.30", "O 120 (In2Zn) 2.68 -0.13 0.11", "Zn 30 (4 O) 2.83 0.10 0.30", "In 12 (5 O) 2.85 0.01 -0.10", "O 148 (Zn3, was Zn5) 2.96 -0.66 -0.78", "O 96 (InZn3) 2.99 -0.02 0.16", "O 102 (In2Zn2) 3.08 0.22 0.01", "In 17 (5 O) 3.13 0.21 -0.01", "O 85 (In2Zn) 3.19 -0.21 0.25", "O 86 (In2Zn2) 3.52 0.17 0.26", "O 75 (In4) 3.63 0.10 0.08", "O 126 (Zn4, was Zn3) 3.79 0.18 0.60", "O 144 (InZn3) 3.90 0.25 -0.04", "O 72 (In2Zn2) 3.91 0.45 0.06", "Zn 58 (4 O) 3.91 0.06 0.01", "O 93 (Zn4) 3.95 0.08 0.11", "Zn 63 (4 O) 3.95 -0.27 0.01", "O 84 (Zn4) 4.00 -0.31 0.05"]}, "initial-state_shifts_in_r²SCAN_of_the_cell's_80_O_other_than_a_hydroxyl's": {"mean_change_from_the_perfect_film_of_the_13_within_4_Å_eV": 0.05, "greatest_eV": {"here": 0.54, "at_the_same_sites_in_the_perfect_film": 0.59}, "number_over_+0.8_eV": {"here": 0, "at_the_same_sites_in_the_perfect_film": 0}}, "rough_addition_to_the_shifts_beside_the_defect_if_it_were_alone,_with_no_background_or_free_carriers,_as_a_point_charge_in_the_film's_calculated_static_permittivity_eV": 0.2, "mean_seconds_for_one_hole_on_16_vCPUs,_with_the_last_two_starting_from_r²SCAN's_orbitals": {"the start in PBEsol": 157, "r²SCAN": 280, "LAK": 476, "HSE06": 1829}, "run_times": ["r²SCAN ground state, with core levels and field gradients, in VASP, 2 runs (153 to 154 atoms): 362 to 483 s each on 16 vCPUs (AMD EPYC, Intel Xeon).", "single points with a core hole in r²SCAN, then LAK, then HSE06, in VASP, 2 runs (154 atoms): 2,092 to 3,395 s each on 16 vCPUs (AMD EPYC, Intel Xeon).", "LAK ground state, with core levels and field gradients, in VASP (154 atoms): 348 s on 16 vCPUs (AMD EPYC).", "HSE06 ground state, with core levels and field gradients, in VASP (154 atoms): 2,971 s on 16 vCPUs (AMD EPYC)."]}